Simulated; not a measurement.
{"series": "Core levels of the products of the adsorption of B2H6 on monoclinic HfO₂(001)", "what_changes": "how the surface is ended", "about": "These values are gathered from the members' own records, and the series may have further members that aren't given here. A pair of members is compared in the methods that have both. The methods disagree on it if two put it in opposite orders, each by more than any stated margin, and it's otherwise too close to tell if one is within that margin. Signs are counted likewise. A percentage is null where the mean size is within the margin. Agreement between methods doesn't show that they're right.", "quantities": [{"quantity": "B 1s binding energy from the clean face's vacuum level, in eV", "methods_and_checks": ["Plane-wave PAW DFT in VASP 6.6.1, as the difference of total energies with and without a core hole, corrected on a surface for the hole's periodic images. Each functional takes the same structure, which r²SCAN+rVV10 in our DFT code relaxed, mostly from a learned potential's proposal. Each element's binding energies are tied to one measured line, so the functionals' agreement on their size shows little, and it's their changes between members that test them. The runs have a frozen core, and on our test molecules r²SCAN's 2p shifts of Al, Si, P and S were on average 6 to 7% larger than all-electron PySCF's, by up to 0.6 eV, and some metals' were off by as large a share or more. A small shift whose initial- and final-state parts nearly cancel can be off by a larger one. A member with unlike atoms of an element gives the sort that its note names. Unless the quantity names an element, that atom can be of another element from one member to the next, as the one that binds comes first. Outside metals each face has its own zero, its vacuum level, so a change of binding energy between faces includes that of their potentials, and spectra wouldn't show it as it stands. Members can differ in their site and coverage, and their own records have the known errors."], "members": [{"member": "bare monoclinic HfO₂(001)", "note": "1s of B in BH4, bonded to 4 H, and to Hf of the surface; its sort is unchecked against measurements", "r²SCAN": 194.24, "HSE06": 194.11, "PBEsol": 194.43}, {"member": "fluorinated monoclinic HfO₂(001), with 7.6 bridging F per nm²", "note": "1s of B in B2H6, bonded to 3 H, and to O of the surface; its sort is unchecked against measurements", "r²SCAN": 195.34, "HSE06": 195.24, "PBEsol": 195.47}, {"member": "hydroxylated monoclinic HfO₂(001), with 7.6 bridging OH per nm²", "note": "1s of B in B2H6, bonded to 3 H, and to O of the surface; its sort is unchecked against measurements", "r²SCAN": 194.94, "HSE06": 194.83, "PBEsol": 195.08}], "agreement": {"margin": 0.1, "all methods": {"on_each_member's_sign": {"agree": 3, "disagree": 0}, "on_each_pair's_order": {"agree": 3, "disagree": 0}}, "HSE06 against r²SCAN": {"on_each_member's_sign": {"agree": 3, "disagree": 0}, "on_each_pair's_order": {"agree": 3, "disagree": 0}, "mean_difference": -0.113, "mean_absolute_difference_as_percent_of_the_mean_size": 0.1, "mean_absolute_difference_in_changes_between_members_as_percent_of_their_mean_size": 2.7}, "PBEsol against r²SCAN": {"on_each_member's_sign": {"agree": 3, "disagree": 0}, "on_each_pair's_order": {"agree": 3, "disagree": 0}, "mean_difference": 0.153, "mean_absolute_difference_as_percent_of_the_mean_size": 0.1, "mean_absolute_difference_in_changes_between_members_as_percent_of_their_mean_size": 5.5}}}, {"quantity": "shift from free B2H6's B bonded to 4 H and B, in eV", "methods_and_checks": ["Plane-wave PAW DFT in VASP 6.6.1, as the difference of total energies with and without a core hole, corrected on a surface for the hole's periodic images. Each functional takes the same structure, which r²SCAN+rVV10 in our DFT code relaxed, mostly from a learned potential's proposal. Each element's binding energies are tied to one measured line, so the functionals' agreement on their size shows little, and it's their changes between members that test them. The runs have a frozen core, and on our test molecules r²SCAN's 2p shifts of Al, Si, P and S were on average 6 to 7% larger than all-electron PySCF's, by up to 0.6 eV, and some metals' were off by as large a share or more. A small shift whose initial- and final-state parts nearly cancel can be off by a larger one. A member with unlike atoms of an element gives the sort that its note names. Unless the quantity names an element, that atom can be of another element from one member to the next, as the one that binds comes first. Outside metals each face has its own zero, its vacuum level, so a change of binding energy between faces includes that of their potentials, and spectra wouldn't show it as it stands. Members can differ in their site and coverage, and their own records have the known errors."], "members": [{"member": "bare monoclinic HfO₂(001)", "note": "1s of B in BH4, bonded to 4 H, and to Hf of the surface; counted from free B2H6's B bonded to 4 H and B; its sort is unchecked against measurements", "r²SCAN": -2.56, "HSE06": -2.53, "PBEsol": -2.58}, {"member": "fluorinated monoclinic HfO₂(001), with 7.6 bridging F per nm²", "note": "1s of B in B2H6, bonded to 3 H, and to O of the surface; counted from free B2H6's B bonded to 4 H and B; its sort is unchecked against measurements", "r²SCAN": -1.46, "HSE06": -1.41, "PBEsol": -1.54}, {"member": "hydroxylated monoclinic HfO₂(001), with 7.6 bridging OH per nm²", "note": "1s of B in B2H6, bonded to 3 H, and to O of the surface; counted from free B2H6's B bonded to 4 H and B; its sort is unchecked against measurements", "r²SCAN": -1.86, "HSE06": -1.81, "PBEsol": -1.92}], "agreement": {"margin": 0.1, "all methods": {"on_each_member's_sign": {"agree": 3, "disagree": 0}, "on_each_pair's_order": {"agree": 3, "disagree": 0}}, "HSE06 against r²SCAN": {"on_each_member's_sign": {"agree": 3, "disagree": 0}, "on_each_pair's_order": {"agree": 3, "disagree": 0}, "mean_difference": 0.0433, "mean_absolute_difference_as_percent_of_the_mean_size": 2.2, "mean_absolute_difference_in_changes_between_members_as_percent_of_their_mean_size": 1.8}, "PBEsol against r²SCAN": {"on_each_member's_sign": {"agree": 3, "disagree": 0}, "on_each_pair's_order": {"agree": 3, "disagree": 0}, "mean_difference": -0.0533, "mean_absolute_difference_as_percent_of_the_mean_size": 2.7, "mean_absolute_difference_in_changes_between_members_as_percent_of_their_mean_size": 5.5}}}, {"quantity": "shift from the substrate's own line, of a surface atom that the species has changed, in eV", "methods_and_checks": ["Plane-wave PAW DFT in VASP 6.6.1, as the difference of total energies with and without a core hole, corrected on a surface for the hole's periodic images. Each functional takes the same structure, which r²SCAN+rVV10 in our DFT code relaxed, mostly from a learned potential's proposal. Each element's binding energies are tied to one measured line, so the functionals' agreement on their size shows little, and it's their changes between members that test them. The runs have a frozen core, and on our test molecules r²SCAN's 2p shifts of Al, Si, P and S were on average 6 to 7% larger than all-electron PySCF's, by up to 0.6 eV, and some metals' were off by as large a share or more. A small shift whose initial- and final-state parts nearly cancel can be off by a larger one. A member with unlike atoms of an element gives the sort that its note names. Unless the quantity names an element, that atom can be of another element from one member to the next, as the one that binds comes first. Outside metals each face has its own zero, its vacuum level, so a change of binding energy between faces includes that of their potentials, and spectra wouldn't show it as it stands. Members can differ in their site and coverage, and their own records have the known errors."], "members": [{"member": "bare monoclinic HfO₂(001)", "note": "4f7/2 of surface Hf bonded to 4 O and 3 H, and to B of the species; its sort is unchecked against measurements", "r²SCAN": -0.15, "HSE06": -0.17, "PBEsol": -0.14}, {"member": "fluorinated monoclinic HfO₂(001), with 7.6 bridging F per nm²", "note": "4f7/2 of surface Hf bonded to 4 O, 2 F and H, and to B of the species; its sort is unchecked against measurements", "r²SCAN": 0.51, "HSE06": 0.54, "PBEsol": 0.46}, {"member": "hydroxylated monoclinic HfO₂(001), with 7.6 bridging OH per nm²", "note": "1s of surface O bonded to 2 Hf, and to B of the species; its sort is unchecked against measurements", "r²SCAN": 0.83, "HSE06": 0.83, "PBEsol": 0.81}], "agreement": {"margin": 0.1, "all methods": {"on_each_member's_sign": {"agree": 3, "disagree": 0}, "on_each_pair's_order": {"agree": 3, "disagree": 0}}, "HSE06 against r²SCAN": {"on_each_member's_sign": {"agree": 3, "disagree": 0}, "on_each_pair's_order": {"agree": 3, "disagree": 0}, "mean_difference": 0.00333, "mean_absolute_difference_as_percent_of_the_mean_size": 3.4, "mean_absolute_difference_in_changes_between_members_as_percent_of_their_mean_size": 5.1}, "PBEsol against r²SCAN": {"on_each_member's_sign": {"agree": 3, "disagree": 0}, "on_each_pair's_order": {"agree": 3, "disagree": 0}, "mean_difference": -0.02, "mean_absolute_difference_as_percent_of_the_mean_size": 5.4, "mean_absolute_difference_in_changes_between_members_as_percent_of_their_mean_size": 6.1}}}]}